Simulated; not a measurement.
{"formula": "ScZrFe", "space_group": "C2/m", "property": "altermagnetism and spin splitting", "method": {"name": "r²SCAN", "program": "dft", "known_error": "Its classing of a given order agreed with a second analysis for all 137 antiferromagnets in our tests, so it is as sure as the calculated order and structure."}, "notes": ["These values belong to the calculated collinear order, which may well not be the real one, and another order would have others.", "The remaining notes are on the crystal's structure and ground state.", "r²SCAN puts the magnetic metals Cr, Fe and Co too low in energy beside many of their compounds, so one that has been made can seem unstable, most of all where that element is among its competing phases.", "r²SCAN can give a metal moments that are too large, or that the real one lacks, and can choose the wrong order."], "values": {"is_altermagnet": false, "largest_spin_moment_within_a_sphere_μB": 2.2}, "structure": {"cell": {"a": 11.26, "b": 3.381, "c": 7.627, "beta": 125.08}, "sites": [["Sc", "4i", 0.1631, 0, 0.0743], ["Zr", "4i", 0.4055, 0, 0.6217], ["Fe", "4i", 0.1109, 0, 0.6652]], "relaxed_in": "r²SCAN", "starting_structure": "a calculated one from the Alexandria database"}, "ground_state": {"method": "r²SCAN", "program": "dft", "energy_above_hull_meV_per_atom": 134, "magnetic_order": "antiferromagnetic"}, "notes_on_the_results": {"notes": ["In the calculated order, spins are parallel out to 4.10 Å, and opposed in all of the Fe–Fe pairs at 4.51 Å and in none at 5.30 Å. The real crystal's pattern can be another.", "It isn't an altermagnet, since a translation takes one spin's atoms to the other's, which makes the two spins' bands the same at every k-point. None of the orders that were searched is one."]}}